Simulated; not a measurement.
{"formula": "MnFe14Al", "space_group": "Cmmm", "property": "magnetic ground state among collinear orders", "method": {"name": "r²SCAN", "program": "dft", "known_error": "On metals of V to Ni other than oxides and halides in our tests, it told rightly whether a magnet has a net moment or is an antiferromagnet in 82 of 96, made strong magnets' net moments 14% too large on average, and gave moments to 13 of 22 that have no magnetic order. Its competing phases and elements may have used any of our builds. Put on one zero, their energies agreed within 0.13 meV per atom in nine of ten, but about one magnetic run in fifty ended in another state."}, "notes": ["The moments are spins alone, and a site's is that within a sphere whose radius is about 0.4 of its atom's shortest bond.", "A label such as Fe1 counts that element's sites, in the structure's order.", "Moments that are too large can reverse the polarisation's sign, as they do in iron.", "r²SCAN puts the magnetic metals Cr, Fe and Co too low in energy beside many of their compounds, so one that has been made can seem unstable, most of all where that element is among its competing phases.", "In our tests r²SCAN made most magnetic metals' net moments too large, a few by over half. A weak moment can be several times too large, and even a large one may not be real."], "caution": "Some of these results are doubtful; see the notes after them.", "structure": {"cell": {"a": 5.786, "b": 8.149, "c": 8.108}, "sites": [["Mn", "2a", 0, 0, 0], ["Fe", "2c", 0.5, 0, 0.5], ["Fe", "2d", 0, 0, 0.5], ["Fe", "4e", 0.25, 0.25, 0], ["Fe", "4f", 0.25, 0.25, 0.5], ["Fe", "8n", 0, 0.25, 0.2468], ["Fe", "8o", 0.249, 0, 0.2581], ["Al", "2b", 0.5, 0, 0]], "relaxed_in": "r²SCAN", "starting_structure": "a calculated one from the Alexandria database"}, "values": {"magnetic_order": "ferromagnetic", "kind_of_order_is_decided_in_this_method": true, "net_moment_μB_per_formula_unit": 39.32, "magnetisation_T": 2.4, "site_moments_μB": {"Mn": 3.13, "Fe1": 2.75, "Fe2": 2.73, "Fe3": 2.56, "Fe4": 2.88, "Fe5": 2.77, "Fe6": 2.76, "Al": -0.17}, "spin_polarisation_at_fermi_level_percent": -53, "list_of_orders": [{"order": "parallel spins", "energy_meV_per_magnetic_atom": 0}, {"order": "Fe opposed to Mn (spins opposed in none of the Fe2–Fe6 pairs at 2.43 Å, none of the Fe1–Fe6 pairs at 2.44 Å, none of the Fe3–Fe5 pairs at 2.47 Å and all of the Fe3–Mn pairs at 2.50 Å)", "energy_meV_per_magnetic_atom": 15.3}, {"order": "parallel spins on Mn, Fe2, Fe3, Fe4, Fe5 and Fe6 with Fe1 opposed", "energy_meV_per_magnetic_atom": 84}, {"order": "spins opposed in all of the Fe2–Fe6 pairs at 2.43 Å, none of the Fe1–Fe6 pairs at 2.44 Å, none of the Fe3–Fe5 pairs at 2.47 Å and none of the Fe3–Mn pairs at 2.50 Å", "energy_meV_per_magnetic_atom": 94}]}, "ground_state": {"method": "r²SCAN", "program": "dft", "energy_above_hull_meV_per_atom": 37}, "notes_on_the_results": {"notes": ["By their coarse meshes of k-points, the list's energies can be several meV off.", "The polarisation is averaged over about 0.1 eV, and is negative since it favours the minority spin.", "This is the lowest state found from 32 collinear starts. The list's distances and energies, per Mn or Fe atom, are from rougher runs with fewer k-points, on the structure relaxed from parallel spins. With the two compared states relaxed and with the full k-points, the best other state lies 12.4 meV per Mn or Fe atom higher. The list leaves out further states, from +100 up."]}}